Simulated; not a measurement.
{"formula": "C14H8CdN4O4", "space_group": "P2_1/c", "property": "effective masses", "method": {"name": "r²SCAN+rVV10 without spin–orbit coupling or phonons, as the bare bands' conductivity masses, averaged over each edge's carriers at 300 K", "program": "The DFT code and BoltzTraP2 26.3.1"}, "notes": ["A carrier's mass is the harmonic mean over directions.", "The distance to the next band is the least at one k-point, among the states within 0.1 eV of the edge.", "A density-of-states mass gives the effective density of states at 300 K, and can lie under the conductivity mass where a band isn't parabolic.", "Coordinates of k are in the reciprocal axes of the conventional cell.", "The remaining notes are on the crystal's structure and ground state.", "The gap in r²SCAN+rVV10 is typically 20 to 30% too narrow, by our tests."], "caution": "Some of these results are doubtful; see the notes after them.", "structure": {"cell": {"a": 4.69, "b": 13.343, "c": 10.116, "beta": 99.77}, "sites": [["Cd", "2a", 0, 0, 0], ["C", "4e", 0.0433, 0.1879, 0.6513], ["C", "4e", 0.0283, 0.7133, 0.3498], ["C", "4e", 0.2829, 0.2286, 0.0162], ["C", "4e", 0.3744, 0.0883, 0.5339], ["C", "4e", 0.4157, 0.072, 0.4028], ["C", "4e", 0.4371, 0.0315, 0.7788], ["C", "4e", 0.4593, 0.0162, 0.6328], ["O", "4e", 0.2245, 0.5093, 0.3168], ["O", "4e", 0.3665, 0.5815, 0.651], ["N", "4e", 0.1231, 0.1617, 0.0662], ["N", "4e", 0.2422, 0.1786, 0.5656], ["H", "4e", 0.0324, 0.6249, 0.7978], ["H", "4e", 0.1767, 0.6753, 0.2967], ["H", "4e", 0.3391, 0.1271, 0.3262], ["H", "4e", 0.4326, 0.2123, 0.9489]], "relaxed_in": "r²SCAN+rVV10", "starting_structure": "a measured one from the Crystallography Open Database"}, "values": {"electron_mass_mₑ": 9.2, "electron_masses_by_direction_mₑ": {"at 2° from a": 4.2, "along b": 15, "at 2° from the normal to the ab plane": 39}, "electron_density_of_states_mass_mₑ": 6.2, "effective_density_of_conduction_states_at_300_K_per_cm3": 3.9e+20, "conduction_bottom_at": "Γ", "distance_to_the_next_conduction_band_eV": 0.0, "hole_mass_mₑ": 4.7, "hole_masses_by_direction_mₑ": {"along c": 3.3, "along b": 5.2, "normal to the bc plane": 7.1}, "hole_density_of_states_mass_mₑ": 5.6, "effective_density_of_valence_states_at_300_K_per_cm3": 3.4e+20, "valence_top_at": "zone-boundary point k = (0.5, 0, 0)", "distance_to_the_next_valence_band_eV": 0.0}, "ground_state": {"method": "r²SCAN+rVV10", "program": "dft", "energy_above_hull_meV_per_atom": 215, "magnetic_order": "none"}, "notes_on_the_results": {"on_the_method": {"known_error": "We have no test on bands as narrow as its electrons' and holes', whose masses depend strongly on the functional, and whose real carriers often hop as small polarons."}}, "run_times": {"this_property": ["r²SCAN+rVV10 single point with band energies, 5 runs (62 atoms, 20 k-points): from 20 s (bands at 33 k-points) to 1.8 min (bands at 320 k-points) on 16 vCPUs (AMD EPYC), summing to 5.0 min.", "BoltzTraP2, band interpolation and Boltzmann transport (62 atoms, 10 bands, 471 irreducible k-points): 4 s on 4 vCPUs (AMD EPYC).", "Together these used 81 vCPU-minutes."]}}